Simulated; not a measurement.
{"formula": "CaAl2Si3O10", "space_group": "Cc", "property": "refractive index and optical absorption", "method": {"name": "r²SCAN by independent particles, moved to HSE06's gap, without excitons, local fields, phonons or spin–orbit coupling", "program": "dft", "known_error": "In our tests on 54 crystals with direct gaps over 1.2 eV, it missed the refractive index measured below the gap by 3% on average, while Abbe numbers were about a quarter too high, and absorption near the edge was often only half the measured."}, "notes": ["The onsets share the error of HSE06's gap. In our tests on 19 crystals other than halides to which it gave over 6 eV, HSE06 missed the measured gap, mostly an edge of absorption, by 0.65 eV on average, and was usually too narrow.", "The remaining notes are on the crystal's structure and ground state.", "The gap in r²SCAN is typically 20 to 30% too narrow, by our tests."], "structure": {"cell": {"a": 6.537, "b": 16.21, "c": 8.981, "beta": 106.39}, "sites": [["Ca", "4a", 0, 0.1147, 0], ["Al", "4a", 0.0192, 0.4001, 0.3693], ["Al", "4a", 0.371, 0.151, 0.4375], ["Si", "4a", 0.0735, 0.1129, 0.6615], ["Si", "4a", 0.191, 0.4884, 0.1134], ["Si", "4a", 0.1971, 0.2657, 0.1932], ["O", "4a", 0.028, 0.4359, 0.981], ["O", "4a", 0.0323, 0.2621, 0.0202], ["O", "4a", 0.1007, 0.3037, 0.3236], ["O", "4a", 0.1616, 0.4146, 0.5656], ["O", "4a", 0.1775, 0.1408, 0.5326], ["O", "4a", 0.1761, 0.463, 0.2827], ["O", "4a", 0.2411, 0.0949, 0.8323], ["O", "4a", 0.2567, 0.1691, 0.2361], ["O", "4a", 0.4097, 0.3203, 0.1995], ["O", "4a", 0.4429, 0.4744, 0.1106]], "relaxed_in": "r²SCAN", "starting_structure": "a calculated one from the Open Quantum Materials Database"}, "values": {"refractive_index_at_long_wavelengths": 1.52, "electronic_permittivity": 2.3, "refractive_index_at_589_nm": 1.53, "birefringence_at_long_wavelengths": 0.008, "birefringence_at_589_nm": 0.008, "abbe_number": 74, "onset_of_direct_absorption_at_1_per_μm_eV": 7.19, "onset_above_band_gap_eV": 0.7, "onset_of_direct_absorption_at_10_per_μm_eV": 8.36, "direct_absorption_at_589_nm_per_μm": 0, "efficiency_of_an_ideal_solar_cell_0.5_μm_thick_by_direct_absorption_percent": 0.0}, "measured": ["Measured on CaSi3Al2O10 (dehydrated scolecite): refractive index 1.541 (at 589 nm, middle principal value, scolecite after loss of all water)."], "ground_state": {"method": "r²SCAN", "program": "dft", "energy_above_hull_meV_per_atom": 83, "magnetic_order": "none"}, "notes_on_the_results": {"notes": ["Every transition is moved up by 1.11 eV, which makes the least direct gap 6.51 eV, as in HSE06. That is also its band gap, to within 0.02 eV.", "The transition across r²SCAN's least direct gap, at Γ, is weak: its Kane energy 2|p|²/m is 0.12 eV, as a mean over polarisations. The first transition at that point whose mean Kane energy is 1 eV or more lies 1.78 eV higher.", "Direct absorption that is under 1 per μm, but can still matter in a thick piece, begins at the least direct gap of 6.51 eV.", "Some polarisation reaches 1 per μm at 7.13 eV, and at 7.63 eV all of them do, a spread of 0.51 eV. The first polarisation lies along b and the last at 16° from a, 90° apart.", "Up to 14 eV, the mean ε₂, smoothed by 0.1 eV, has a peak of 2.3 at 12.0 eV."]}, "run_times": {"this_property": ["HSE06 single point with band energies (32 atoms, 12 k-points, bands at 4 k-points): 30 s on 16 vCPUs (AMD EPYC).", "r²SCAN single point with independent-particle optics (32 atoms, 45 k-points, 195 bands, k·p interpolation between the k-points): 47 s on 16 vCPUs (AMD EPYC).", "r²SCAN single point with independent-particle optics (32 atoms, 45 k-points, 1 k-point for the optics, 71 empty bands): 16 s on 16 vCPUs (AMD EPYC).", "Together these used 25 vCPU-minutes."]}}